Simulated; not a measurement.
{"material": "amorphous SiO₂/largely crystalline HfO₂ with an oxide layer of 50% Mo and 50% P", "family": "dipole layers between amorphous silica and largely crystalline hafnia", "design": {"dopant": "Mo", "codopant": "P", "share": 50}, "added_cations_1e14_per_cm2": {"Mo": 3.63, "P": 3.63}, "method": "Learned potentials made this structure. NEP89 quenched the two films, and PET-MAD relaxed them, and then, with every mass set to 25 u, melted the middle of the stack at 5000 K, held it at 3200 K for 4.5 ps, cooled it to 1400 K in 9 ps and then to 100 K, and relaxed it. r²SCAN at 500 eV (PAW, Γ point, dipole correction) then relaxed it for up to 12 steps, towards 0.12 eV/Å. Atoms tagged 0 stayed where the potentials put them, and those tagged 2 moved as one body. The undoped stacks' and crystalline oxides' values were calculated beforehand in the DFT code, with the same PAW files. A threshold shift is the vacuum step of a blank, which is the same stack with a layer of HfO₂, less this stack's. In trials with P alone, no chain of bonds joined the silica to the hafnia in 3 of 16 cells. The shift of such a cell is that of two separate faces with the oxide between them, and not of a bonded gate stack.", "check_against_measurements": "This method missed its check: for six elements, differences between mean shifts were 0.32 V off, where 0.25 was allowed and predicting no change gives 0.44. That supports a large change's direction, and not its size. The other quantities are unchecked. No measured shift was compared for Mo. No measured shift was compared for P.", "limits": "There is no silicon channel, gate metal or fixed charge, and the layer was put at the interface by hand. The potentials have no explicit long-range electrostatics. PET-MAD's energies favour large dipoles more than r²SCAN's do, so it probably exaggerates differences between layers. The slab's free faces can set its gap. The melt's height is fixed by an assumed volume for each oxide, which the added thickness mostly repeats.", "note": "This is one small glass. Its step scatters from glass to glass by 0.6 to 1.2 V, depending on the layer, so only the mean of many is a prediction. A state's shares are as the DFT code divides it among the atoms, and another division would give other shares.", "zero_of_the_shifts": "The blank only adds HfO₂ to HfO₂, which should shift nothing, yet its vacuum step lies 0.26 ± 0.05 V from that of the stack with no layer, for an unknown cause. So the zero of these shifts is unsure by about that much, and those from the blank were mostly more negative than the measured ones.", "threshold_shift_of_all_cells_V": {"mean": -0.335, "standard_error": 0.084, "cells": 124, "mean_from_the_stack_with_no_layer": -0.061}, "r2SCAN": {"vacuum_step_hafnia_less_silica_eV": 0.149, "slab_gap_eV": 1.024, "highest_filled_state_shares": {"O": 0.95, "Si": 0.0, "Hf": 0.05, "Mo": 0.0, "P": 0.0}, "lowest_empty_state_shares": {"O": 0.38, "Si": 0.0, "Hf": 0.01, "Mo": 0.59, "P": 0.02}, "threshold_shift_V": -1.708, "largest_force_left_eV_per_angstrom": 0.096, "dopants": {"Mo": {"effective_coordination_number": 3.81, "oxygen_bond_angstrom": 1.781, "share_of_its_oxygens_on_Si": 0.17, "share_of_its_oxygens_on_Hf": 0.28}, "P": {"effective_coordination_number": 3.93, "oxygen_bond_angstrom": 1.535, "share_of_its_oxygens_on_Si": 0.06, "share_of_its_oxygens_on_Hf": 0.56}}, "Si_O_Si_bridges": 46, "oxygens_on_one_Si": 4, "O_O_bonds": 0}, "structure_from_the_learned_potentials": {"cell_angstrom": [10.5, 10.5, 31.0], "elements": "O O Si O O O O Si Si O O Si O O O Si O O Si Si Si O O Si O O O Si O O Si Si O O O O O Si Si O O O Si Si O O Si O O Si O O O O O O O O O Si O Si Si O O O O Si Si O O Si O Hf O Hf O Hf Hf O O Hf Hf O O O O Hf O O O O O O O Hf O Hf O Hf O Hf O O Hf O O Hf O O O Hf O Hf O O O O O Hf O O O Hf O O O O Hf Hf O Hf Hf Hf O O O Hf O O O O O Hf O O O O O Mo O Mo O O O P O O O O P O Mo Mo O O O P O O O O O P", "tags": "011101000101001110010010000011001100010010101110111010100001101011110111112211121121222211222112111112122111222222221111121112121221121222211222111111111111111111111111111111", "positions_angstrom": [[2.293, 9.936, 7.4], [6.228, 7.419, 14.106], [5.854, 4.733, 12.425], [5.998, 4.857, 10.787], [10.026, 10.475, 7.605], [9.732, 7.142, 12.217], [7.614, 9.796, 6.296], [3.198, 8.731, 6.805], [0.568, 2.601, 8.873], [2.357, 0.364, 11.208], [9.346, 1.275, 5.508], [3.687, 1.244, 11.297], [1.461, 1.271, 8.88], [9.196, 4.045, 5.639], [7.403, 4.89, 12.876], [6.508, 6.208, 9.979], [1.05, 8.95, 12.41], [6.15, 9.936, 8.452], [1.002, 10.329, 8.299], [8.82, 4.087, 12.652], [3.392, 6.002, 7.681], [3.493, 7.612, 7.958], [9.57, 4.682, 11.351], [0.441, 7.893, 6.005], [5.853, 1.203, 6.49], [0.282, 7.858, 7.646], [1.754, 5.787, 7.748], [6.083, 5.442, 6.947], [5.712, 7.433, 10.708], [5.004, 0.455, 10.725], [0.398, 6.431, 8.457], [9.341, 2.633, 6.428], [8.084, 6.519, 10.223], [3.629, 2.653, 10.458], [2.081, 8.043, 5.733], [0.166, 2.857, 7.331], [4.703, 9.292, 6.323], [3.018, 4.033, 9.877], [6.062, 10.117, 6.835], [10.09, 9.16, 5.424], [3.706, 1.578, 12.898], [6.029, 2.026, 8.951], [0.606, 7.529, 13.021], [9.2, 10.286, 6.2], [0.829, 9.456, 9.696], [1.478, 3.781, 9.451], [0.965, 10.055, 11.211], [9.614, 5.577, 7.861], [10.15, 0.465, 11.53], [3.927, 2.874, 13.816], [9.74, 2.373, 9.795], [6.267, 6.156, 8.39], [4.665, 5.867, 12.801], [4.55, 5.86, 6.48], [2.875, 4.106, 13.549], [10.116, 6.56, 5.493], [7.469, 5.895, 6.174], [5.995, 3.833, 6.951], [8.076, 2.392, 7.408], [6.249, 0.594, 9.673], [2.931, 5.118, 11.062], [9.087, 5.544, 6.285], [9.036, 1.512, 10.986], [3.85, 4.76, 8.651], [0.004, 7.32, 14.534], [1.898, 6.533, 12.93], [7.706, 0.726, 10.423], [3.035, 5.442, 12.626], [6.465, 2.39, 7.433], [8.651, 2.519, 12.26], [0.299, 6.542, 10.022], [9.495, 6.226, 10.928], [6.782, 4.373, 21.866], [8.244, 0.382, 21.471], [4.715, 0.464, 23.567], [8.207, 1.726, 25.146], [1.42, 7.223, 20.644], [1.263, 5.504, 21.462], [5.999, 2.685, 18.928], [6.453, 2.877, 25.575], [3.833, 2.5, 15.409], [0.314, 2.294, 17.85], [9.953, 4.312, 24.043], [6.613, 3.226, 17.145], [4.714, 5.714, 23.561], [9.96, 0.435, 25.52], [1.204, 0.469, 23.562], [4.709, 6.973, 25.143], [4.823, 1.898, 20.44], [5.681, 6.694, 16.408], [9.963, 8.127, 25.573], [8.21, 8.442, 23.759], [4.712, 8.441, 23.754], [6.421, 10.047, 21.906], [4.058, 0.31, 16.612], [4.708, 1.726, 25.146], [4.365, 9.816, 19.692], [3.087, 8.248, 20.229], [9.826, 0.425, 18.186], [8.288, 4.097, 17.371], [9.769, 1.882, 21.432], [1.205, 1.726, 25.144], [1.875, 6.508, 17.638], [1.204, 3.193, 23.753], [1.206, 6.977, 25.139], [2.978, 9.457, 21.862], [3.62, 4.987, 17.338], [8.577, 3.581, 20.798], [6.464, 0.436, 25.517], [4.707, 3.188, 23.751], [2.957, 5.684, 25.505], [9.96, 9.564, 24.046], [8.203, 5.719, 23.562], [2.956, 4.307, 24.04], [8.205, 3.192, 23.755], [1.199, 5.717, 23.56], [2.803, 1.548, 21.758], [3.761, 8.155, 17.975], [7.43, 1.966, 20.438], [5.355, 9.825, 17.867], [6.375, 0.808, 18.319], [2.957, 8.124, 25.571], [2.792, 4.299, 21.854], [3.129, 2.982, 20.317], [10.024, 4.634, 21.791], [6.458, 5.684, 25.519], [7.453, 7.071, 20.474], [6.457, 8.126, 25.576], [4.555, 0.29, 21.486], [6.463, 9.559, 24.048], [8.215, 0.468, 23.564], [0.966, 0.752, 21.394], [5.915, 5.578, 20.598], [6.456, 4.311, 24.045], [7.743, 5.132, 15.543], [9.955, 2.878, 25.573], [2.957, 0.435, 25.513], [8.209, 6.974, 25.147], [2.956, 2.876, 25.571], [4.746, 4.245, 19.714], [8.33, 9.486, 19.956], [1.21, 8.444, 23.749], [9.954, 5.685, 25.515], [2.96, 9.56, 24.046], [6.735, 9.461, 12.389], [1.891, 1.504, 16.73], [8.065, 7.597, 15.735], [5.36, 3.427, 13.234], [7.303, 4.498, 19.325], [5.625, 8.204, 12.438], [3.89, 2.407, 17.982], [9.24, 6.023, 15.22], [1.406, 2.013, 19.681], [6.073, 9.114, 15.981], [9.995, 9.885, 21.942], [3.405, 1.678, 16.709], [1.168, 9.701, 19.767], [6.68, 8.306, 18.478], [0.671, 8.828, 17.196], [3.18, 7.312, 15.311], [6.539, 7.748, 15.578], [9.403, 2.737, 16.57], [3.768, 6.827, 16.793], [10.365, 9.293, 18.575], [9.696, 4.671, 13.941], [2.048, 4.749, 19.455], [9.902, 5.65, 16.743], [7.829, 8.112, 19.445], [9.162, 7.714, 18.685], [4.11, 8.894, 12.66], [4.413, 6.932, 20.668], [9.582, 3.527, 19.015], [1.32, 4.007, 17.215], [2.131, 5.029, 17.942]]}, "structure_after_r2SCAN": {"cell_angstrom": [10.5, 10.5, 31.0], "elements": "O O Si O O O O Si Si O O Si O O O Si O O Si Si Si O O Si O O O Si O O Si Si O O O O O Si Si O O O Si Si O O Si O O Si O O O O O O O O O Si O Si Si O O O O Si Si O O Si O Hf O Hf O Hf Hf O O Hf Hf O O O O Hf O O O O O O O Hf O Hf O Hf O Hf O O Hf O O Hf O O O Hf O Hf O O O O O Hf O O O Hf O O O O Hf Hf O Hf Hf Hf O O O Hf O O O O O Hf O O O O O Mo O Mo O O O P O O O O P O Mo Mo O O O P O O O O O P", "tags": "011101000101001110010010000011001100010010101110111010100001101011110111112211121121222211222112111112122111222222221111121112121221121222211222111111111111111111111111111111", "positions_angstrom": [[2.293, 9.936, 7.4], [6.538, 7.392, 13.939], [6.022, 4.744, 12.39], [6.19, 4.902, 10.767], [10.026, 10.475, 7.605], [9.865, 7.059, 12.273], [7.614, 9.796, 6.296], [3.198, 8.731, 6.805], [0.568, 2.601, 8.873], [2.375, 0.369, 11.201], [9.346, 1.275, 5.508], [3.714, 1.233, 11.277], [1.461, 1.271, 8.88], [9.196, 4.045, 5.639], [7.544, 4.878, 12.933], [6.589, 6.28, 9.963], [1.124, 8.923, 12.353], [6.15, 9.936, 8.452], [1.002, 10.329, 8.299], [8.929, 4.06, 12.595], [3.392, 6.002, 7.681], [3.493, 7.612, 7.958], [9.528, 4.683, 11.228], [0.441, 7.893, 6.005], [5.853, 1.203, 6.49], [0.282, 7.858, 7.646], [1.754, 5.787, 7.748], [6.083, 5.442, 6.947], [5.751, 7.484, 10.671], [5.017, 0.423, 10.708], [0.398, 6.431, 8.457], [9.341, 2.633, 6.428], [8.152, 6.67, 10.223], [3.652, 2.598, 10.382], [2.081, 8.043, 5.733], [0.166, 2.857, 7.331], [4.703, 9.292, 6.323], [3.042, 3.997, 9.87], [6.062, 10.117, 6.835], [10.09, 9.16, 5.424], [3.769, 1.586, 12.866], [6.029, 2.026, 8.951], [0.785, 7.493, 12.994], [9.2, 10.286, 6.2], [0.861, 9.442, 9.676], [1.485, 3.775, 9.468], [1.0, 10.041, 11.189], [9.614, 5.577, 7.861], [10.166, 0.422, 11.494], [4.143, 2.854, 13.776], [9.741, 2.352, 9.775], [6.267, 6.156, 8.39], [4.835, 5.866, 12.778], [4.55, 5.86, 6.48], [3.095, 4.114, 13.617], [10.116, 6.56, 5.493], [7.469, 5.895, 6.174], [5.995, 3.833, 6.951], [8.076, 2.392, 7.408], [6.26, 0.592, 9.667], [3.064, 5.026, 11.093], [9.087, 5.544, 6.285], [9.057, 1.48, 10.966], [3.85, 4.76, 8.651], [0.336, 7.278, 14.529], [2.1, 6.539, 12.848], [7.72, 0.718, 10.399], [3.217, 5.416, 12.639], [6.465, 2.39, 7.433], [8.716, 2.494, 12.229], [0.344, 6.562, 10.018], [9.54, 6.256, 10.929], [7.498, 4.204, 21.782], [8.963, 0.182, 21.388], [5.451, 0.281, 23.483], [8.943, 1.543, 25.062], [2.128, 7.048, 20.589], [1.976, 5.332, 21.406], [6.708, 2.53, 18.888], [7.189, 2.694, 25.491], [4.306, 2.46, 15.342], [0.96, 2.143, 17.813], [10.69, 4.128, 23.96], [7.324, 3.01, 17.092], [5.451, 5.531, 23.478], [10.696, 0.252, 25.436], [1.94, 0.286, 23.479], [5.445, 6.79, 25.059], [5.508, 1.708, 20.332], [6.121, 6.679, 16.271], [10.699, 7.944, 25.489], [8.947, 8.259, 23.676], [5.448, 8.258, 23.671], [7.142, 9.867, 21.817], [4.731, 0.27, 16.509], [5.444, 1.543, 25.062], [5.072, 9.649, 19.599], [3.757, 8.1, 20.131], [10.497, 0.283, 18.122], [8.966, 3.938, 17.331], [10.474, 1.696, 21.353], [1.941, 1.543, 25.061], [2.428, 6.364, 17.653], [1.94, 3.01, 23.669], [1.943, 6.794, 25.056], [3.713, 9.272, 21.775], [4.212, 4.929, 17.251], [9.276, 3.403, 20.763], [7.2, 0.252, 25.434], [5.443, 3.005, 23.667], [3.693, 5.501, 25.421], [10.696, 9.38, 23.963], [8.939, 5.536, 23.479], [3.692, 4.124, 23.957], [8.941, 3.009, 23.671], [1.935, 5.534, 23.476], [3.52, 1.362, 21.673], [4.224, 8.134, 17.837], [8.139, 1.784, 20.371], [5.992, 9.731, 17.775], [7.064, 0.647, 18.237], [3.694, 7.941, 25.487], [3.514, 4.128, 21.775], [3.819, 2.804, 20.247], [10.754, 4.433, 21.713], [7.194, 5.501, 25.435], [8.128, 6.896, 20.218], [7.194, 7.942, 25.493], [5.277, 0.113, 21.406], [7.199, 9.376, 23.965], [8.951, 0.285, 23.48], [1.678, 0.572, 21.319], [6.609, 5.411, 20.52], [7.192, 4.128, 23.962], [8.157, 5.061, 15.657], [10.691, 2.695, 25.489], [3.694, 0.252, 25.43], [8.945, 6.791, 25.063], [3.692, 2.692, 25.487], [5.446, 4.08, 19.645], [9.02, 9.301, 19.848], [1.946, 8.26, 23.665], [10.69, 5.502, 25.431], [3.697, 9.376, 23.962], [6.746, 9.563, 12.346], [2.504, 1.337, 16.691], [8.472, 7.498, 15.476], [5.513, 3.373, 13.048], [7.99, 4.32, 19.262], [5.715, 8.243, 12.412], [4.505, 2.329, 17.901], [9.634, 5.89, 15.147], [2.091, 1.835, 19.615], [6.563, 9.075, 15.81], [10.722, 9.697, 21.84], [4.003, 1.588, 16.65], [1.882, 9.522, 19.639], [7.371, 8.223, 18.268], [1.411, 8.772, 17.03], [3.584, 7.178, 15.223], [6.96, 7.699, 15.396], [10.079, 2.597, 16.502], [4.242, 6.77, 16.706], [11.084, 9.151, 18.424], [9.937, 4.567, 13.797], [2.72, 4.566, 19.396], [10.475, 5.496, 16.577], [8.512, 7.981, 19.239], [9.835, 7.61, 18.443], [4.189, 8.864, 12.726], [5.102, 6.776, 20.474], [10.272, 3.396, 18.961], [1.956, 3.872, 17.148], [2.751, 4.884, 17.898]]}, "run_times": ["melt and quench of 2 cells with the learned potential PET-MAD, 64 runs (174 atoms): 2,265 to 5,448 s each on 4 vCPUs (AMD EPYC, Intel Xeon).", "r²SCAN relaxation, 127 runs (174 atoms): 117 to 1,138 s each on 16 vCPUs (AMD EPYC, Intel Xeon).", "HSE06 single point, 4 runs (174 atoms): 547 to 857 s each on 16 vCPUs (AMD EPYC)."]}